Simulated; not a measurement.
{"step": "Ru(Cp)* → Ru(cyclo[CCHCHCHCH])* + H*", "abbreviations": {"Cp": "cyclopentadienyl, C5H5"}, "face": "CsCl-type RuSi(110)", "about": "Part of a network of reactions for the thermal atomic layer deposition of RuSi on itself. The slab was cut from the crystal at rev-vdW-DF2's lattice (a = 2.931 Å), and is 6.3 Å thick, with its lowest 50% of atoms held and Ru and Si outermost. In rev-vdW-DF2 it had the lowest surface energy of 8 endings of 5 low-index faces that aren't polar, each in its smallest cell, at chemical potentials midway between those of the film's equilibria with its two neighbouring solids. In rev-vdW-DF2's tests of this slab with Cl, CO and an adatom, a finer k-mesh than the energies' moved an energy of adsorption by up to 0.03 eV (1.5%), a wider cell (where the site was the same) by 0.02 eV (1.1%), and more held layers by 0.04 eV (2.2%), where the percentages are of those energies' mean size. The film is taken to be this form of the crystal, though it may grow in another, or be amorphous.", "method": "Plane-wave PAW DFT in our DFT code. rev-vdW-DF2 made the structures and vibrations, from starts that learned potentials proposed, and r²SCAN+rVV10, optB88-vdW and RPBE are single points on those structures. optB88-vdW is close kin to rev-vdW-DF2, so their agreement shows little, and RPBE has no dispersion, so it binds large fragments too weakly. A star marks what is adsorbed. Each fragment is alone in its cell on a clean face, where a film that grows is crowded and rough. Energies are electronic, with no zero-point energy unless they say so. The slab is Ru32Si32, with its lowest 32 atoms held, in a cell of 0.97 nm² by 25 Å, with a dipole correction. Its k-mesh is 2×2 shifted for structures and 3×3 for energies, which are extrapolated from a Gaussian smearing of 0.2 eV. Each energy had a search for lower electronic states. rev-vdW-DF2's also tested for a magnet, and the other methods have spin only where it found one. Wavenumbers are with the slab held still, so by the reduced mass the stretch of a bond to one of its atoms is too low, by up to about half where that atom is much the lighter. Reactants and products are each at their lowest found, and apart, from runs that aren't among those timed here. Atoms count as bonded within 1.22 times the sum of their covalent radii plus 0.1 Å, and hollows of different stacking aren't told apart.", "search": "The learned potential PET-MAD began 18 scans and 40 guesses with the bonds half made, and refined the lowest, which it also tried at 24 other places. Another learned potential climbed from 32 copies of the lowest tops. DFT tried 3 of the lowest paths, and a lower one may exist. Moves between sites and conformers are taken to be faster than the step. One calculator jumped between all these structures, which is the likely cause of any warning on its trajectory's energy.", "known_errors": ["Against 15 barriers of small molecules on Ru, Rh, Ir and NiAl, derived from measurements (three are those of functionals that match molecular beams, one of them RPBE), the mean absolute error was 0.41 eV (46% of the mean size) in rev-vdW-DF2, 0.50 (55%) in r²SCAN+rVV10, 0.35 (39%) in optB88-vdW and 0.16 (18%) in RPBE. On average rev-vdW-DF2 put the 7 from the gas 0.56 eV (77%) too low, the 5 splittings on the surface 0.29 eV (31%) too low and the 3 recombinations 0.28 eV (22%) too high. In rev-vdW-DF2, 29 differences between them of over 0.2 eV (0.87 on average) were 58% off, and 86% had the right sign. So rev-vdW-DF2 missed our pass mark (0.2 eV and 25%, with differences under 50% off and 85% right in sign). RPBE met it. Trends between faces are barely tested. No measured case had a halogen, a precursor or a large ligand, or was on Mo or a silicide.", "In all 26 whole reactions that were checked against tabulated enthalpies (of metal halides, carbonyls and RuO₄), all four methods put the way from the gaseous precursor to the film too far uphill, by a mean 1.6 to 1.9 eV a molecule (47% to 57% of the mean size). Their spread doesn't show this error, and how it's shared among the steps is unknown.", "A random 162 steps were searched again on PET-MAD alone, about three times as hard and from another seed. In rev-vdW-DF2 its top was over 0.1 eV lower (about 14% of a typical barrier) in 24, and that much higher in 11. Only 10 of the lower ones were converged saddles that lead to the products, and those were at most 0.5 eV lower.", "As a test of the program alone, VASP made r²SCAN+rVV10 single points on the same structures for 1099 steps of smaller fragments without spin. Its barriers differed from our DFT code's by a mean 0.004 eV (0.6% of their mean size), and by at most 0.03."], "outcome": "The top is a saddle that was converged on DFT's forces, with a negative curvature along its mode. DFT relaxations from its two sides gave the structures before and after it. Those could stop at 0.05 eV/Å, so either may be a shelf and no true minimum.", "top_above_the_reactants_eV": {"rev-vdW-DF2": 1.44, "r²SCAN+rVV10": 1.54, "optB88-vdW": 1.6, "RPBE": 1.73, "range": "0.29 eV, 18% of their mean size (0.16 eV without RPBE)"}, "reaction_energy_eV": {"rev-vdW-DF2": 0.67, "r²SCAN+rVV10": 0.72, "optB88-vdW": 0.79, "RPBE": 0.98, "range": "0.31 eV, 39% of their mean size (0.12 eV without RPBE)", "signs": "agree"}, "rates": {"about": "By transition-state theory, at kT/h over the highest in free energy of the top and the two sides, with no tunnelling, diffusion or count of equivalent paths. Where two fragments meet, a constant is per site, and is to be multiplied by both coverages. The adsorbate's atoms vibrate harmonically on a rigid slab, with imaginary modes and those under 50 cm⁻¹ raised to that, which understates the entropy of what is loosely bound.", "°C": [200, 300, 400], "forward": {"rev-vdW-DF2_zero_point_change_to_the_top_eV": -0.16, "rev-vdW-DF2_prefactor_over_the_top_at_300_°C_per_s": "7.7e+11", "log10_rate_constant_per_s": {"rev-vdW-DF2": [-1.7, 0.7, 2.4], "r²SCAN+rVV10": [-2.8, -0.2, 1.6], "optB88-vdW": [-3.4, -0.7, 1.2], "RPBE": [-4.9, -1.9, 0.2], "range": [3.2, 2.6, 2.2], "range_without_RPBE": [1.7, 1.4, 1.2]}}, "backward": {"rev-vdW-DF2_zero_point_change_to_the_top_eV": -0.03, "rev-vdW-DF2_prefactor_over_the_top_at_300_°C_per_s": "7.2e+12", "log10_rate_constant_per_s": {"rev-vdW-DF2": [5.0, 6.4, 7.4], "r²SCAN+rVV10": [4.4, 5.9, 7.0], "optB88-vdW": [4.5, 6.0, 7.0], "RPBE": [5.2, 6.5, 7.5], "range": [0.8, 0.6, 0.5], "range_without_RPBE": [0.6, 0.5, 0.4]}}}, "in_rev-vdW-DF2": {"apart": {"Ru(Cp)*": "Ru to 2 Ru and 2 Si", "Ru(cyclo[CCHCHCHCH])*": "Ru to 2 Ru and 2 Si; C to 1 Ru", "H*": "H to 1 Ru"}, "along_the_path": {"before": {"eV_against_the_top_on_the_structures_mesh": -1.43, "parting_C8–H9_Å": 1.09, "bonded": "Ru to 2 Ru and 2 Si"}, "top": {"eV_against_the_top_on_the_structures_mesh": 0.0, "parting_C8–H9_Å": 1.74, "bonded": "Ru to 2 Ru and 2 Si; C to 1 Ru; H to 1 Ru"}, "after": {"eV_against_the_top_on_the_structures_mesh": -0.25, "parting_C8–H9_Å": 2.38, "bonded": "Ru to 2 Ru and 2 Si; C to 1 Ru; H to 2 Ru and 1 Si"}}, "at_the_top": {"bonds_to_the_slab_Å": {"Ru1–Si(s)": [2.42, 2.44], "Ru1–Ru(s)": [2.49, 2.91], "C8–Ru(s)": [2.1], "H9–Ru(s)": [1.67]}, "own_bonds_Å": {"Ru1–C2": 2.26, "Ru1–C4": 2.27, "C2–C4": 1.43, "Ru1–C6": 2.2, "C4–C6": 1.43, "Ru1–C8": 2.11, "C6–C8": 1.45, "Ru1–C10": 2.2, "C2–C10": 1.43, "C8–C10": 1.46}, "bader_charge_e": -0.26, "bader_charges_e": {"Ru1": 0.08, "C2": -0.09, "C4": -0.09, "C6": -0.09, "C8": -0.22, "C10": -0.09}, "work_function_eV": {"clean": 5.14, "with_it": 3.99}, "d_band_centre_of_the_bonded_atoms_when_clean_eV": -1.33, "largest_move_of_a_slab_atom_Å": 0.25, "wavenumbers_cm-1": "639i 84 101 142 153 198 230 325 348 361 425 545 611 789 791 809 836 873 886 987 1013 1043 1092 1160 1267 1303 1367 1382 1726 3105 3110 3137 3149", "structure_Å": "Ru1 0.00 0.00 1.68; C2 -0.02 0.86 3.77; H3 0.87 1.01 4.38; C4 -0.84 -0.31 3.76; H5 -0.68 -1.20 4.36; C6 -1.89 -0.11 2.81; H7 -2.68 -0.82 2.58; C8 -1.69 1.18 2.16; H9 -2.61 2.38 1.32; C10 -0.55 1.79 2.83; H11 -0.15 2.78 2.61; Si(s) 0.68 1.61 -0.01; Si(s) -1.29 -1.17 -0.01; Ru(s) -1.99 1.42 0.10; Ru(s) 1.41 -0.97 -0.13"}}, "run_times": ["a search for a fragment's poses with the learned potential PET-MAD (75 atoms): 418 s on 16 vCPUs (AMD EPYC).", "a search for a step's saddles with the learned potential PET-MAD (75 atoms): 983 s on 16 vCPUs (Intel Xeon).", "rev-vdW-DF2 search for a saddle and its ends in our DFT code, with the learned potential PET-MAD choosing the steps, 2 runs (75 atoms): 354 to 998 s each on 16 vCPUs (AMD EPYC, Intel Xeon).", "rev-vdW-DF2 relaxation of a slab in our DFT code (64 atoms): 22 s on 16 vCPUs (AMD EPYC).", "rev-vdW-DF2 single point on a slab in our DFT code, with a search for lower electronic states, 3 runs (64 to 75 atoms): 13 to 279 s each on 16 vCPUs (AMD EPYC).", "r²SCAN+rVV10 single point on a slab in our DFT code, with a search for lower electronic states, 2 runs (64 to 75 atoms): 79 to 198 s each on 16 vCPUs (AMD EPYC, Intel Xeon).", "optB88-vdW single point on a slab in our DFT code, with a search for lower electronic states, 2 runs (64 to 75 atoms): 22 to 55 s each on 16 vCPUs (AMD EPYC, Intel Xeon).", "RPBE single point on a slab in our DFT code, with a search for lower electronic states, 2 runs (64 to 75 atoms): 19 to 22 s each on 16 vCPUs (AMD EPYC).", "searches for saddles and their ends with a learned potential, and not DFT (75 atoms): 16 s on one shared H100.", "rev-vdW-DF2 force constants of an adsorbate by finite differences in our DFT code, 2 runs (75 atoms): 338 to 482 s each on 16 vCPUs (AMD EPYC)."]}